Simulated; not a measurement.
{"formula": "Ca3VCl8", "space_group": "R-3m", "property": "altermagnetism and spin splitting", "method": {"name": "r²SCAN+U+rVV10 (U = 1 eV on V)", "program": "dft", "known_error": "Its classing of a given order agreed with a second analysis for all 137 antiferromagnets in our tests, so it is as sure as the calculated order and structure."}, "notes": ["These values belong to the calculated collinear order, which may well not be the real one, and another order would have others.", "The remaining notes are on the crystal's structure and ground state.", "In our tests on five chlorides and bromides, the gap in r²SCAN with a U was up to 1.5 eV too narrow.", "r²SCAN+U+rVV10 can choose the wrong magnetic order, or give one to a crystal that really has none."], "caution": "The crystal's structure or ground state is in some doubt; see the notes after the results.", "structure": {"cell": {"a": 7.927, "c": 17.194}, "sites": [["Ca", "9d", 0.5, 0, 0.5], ["V", "3b", 0, 0, 0.5], ["Cl", "6c", 0, 0, 0.2489], ["Cl", "18h", 0.1552, 0.8448, 0.5805]], "relaxed_in": "r²SCAN+U+rVV10 (U = 1 eV on V)", "starting_structure": "a calculated one from the Alexandria database"}, "values": {"is_altermagnet": false, "largest_spin_moment_within_a_sphere_μB": 2.54}, "ground_state": {"method": "r²SCAN+U+rVV10", "program": "dft", "energy_above_hull_meV_per_atom": 41, "magnetic_order": "antiferromagnetic", "kind_of_order_is_decided_in_this_method": false}, "notes_on_the_results": {"notes": ["In the calculated order, spins are opposed in 2/3 of the V–V pairs at 7.33 Å and in 2/3 at 7.93 Å. The real crystal's pattern can be another.", "It isn't an altermagnet, since a translation takes one spin's atoms to the other's, which makes the two spins' bands the same at every k-point. None of the orders that were searched is one.", "The remaining notes are on the crystal's structure and ground state.", "The magnetic order is undecided, since the lowest states are too close to rank with confidence. The spins lie 7.3 Å or more apart and hardly couple, so they would be paramagnetic at all but the lowest temperatures.", "The gap depends on the order: in r²SCAN+U+rVV10 and on the same k-points, another state, with a net moment of 3.0 μB per formula unit, has a gap that is 0.10 eV narrower."]}}